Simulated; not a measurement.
{"property": "capture of carriers at a defect's level", "host": "wurtzite GaN", "formula": "GaN", "space_group": "P6_3mc", "defect": "F on a site of N next to an interstitial H", "symbol": "F_N–H_i", "level": "(+3/+2)", "method": "Every value is calculated by DFT, and not measured, in our plane-wave PAW DFT code. Each is under its method's name: the screened hybrid HSE06; DD-r²SCAN, which is r²SCAN with a share of 1/ε∞ = 0.184 of unscreened exact exchange; the middle-range hybrid HISS; or plain r²SCAN, whose gap is too narrow. The cell has 156 sites, on r²SCAN's lattice, with one mean-value k-point and smooth cutoffs centred on 510 eV (HSE06 and HISS) and 570 eV (DD-r²SCAN and r²SCAN). Each charge's start came from a search of many sites, shapes and spins in r²SCAN and HSE06, on an earlier build, or from further HSE06 relaxations that bettered it. HSE06 relaxed those starts. To find two states that a downhill path joins, one charge's structure is then given the other charge and relaxed. Each method relaxed both states at those spins, and followed each along the line through the minima, with closed shells kept unpolarised. Lower electronic states were searched for at both minima's structures, and not at the other points. The points take a looser SCF tolerance than the default, which moved a test's energy by under 0.2 meV. Where the carrier leaves its orbital on the defect, the difference of the two curves is extended as a straight line. Levels have Kumagai and Oba's correction (Phys. Rev. B 89, 195205), and count from that method's own band edges. The ions beyond the cell are added, as a second vibration that a point charge displaces, to the relaxation energies, Huang–Rhys factors, light, barriers and cross-sections. Cross-sections follow Alkauskas, Yan and Van de Walle (Phys. Rev. B 90, 075202), on each method's anharmonic curves. All take HSE06's electron–phonon coupling with the bands within 26 meV of the edge, uncorrected for the cell's charge, and a point charge's Sommerfeld factor at HSE06's harmonic mean mass. That analysis is by our own code. There is no spin–orbit coupling, dispersion term, vibrational entropy or narrowing of the gap by vibrations.", "lab_check": {"result": "This kind missed most of the marks that were set before it was compared with measurements. Only its levels passed. The figures are HSE06's, mostly for Si, Ge and GaN, and no gate oxide or silicon nitride was checked.", "levels": "Passed in HSE06 and DD-r²SCAN, and missed in the other two. 55 of 57 were found, and missed by 0.13 eV on average (10% of the gap), and by up to 0.67. DD-r²SCAN's missed by 0.13, HISS's by 0.18 and r²SCAN's by 0.28. Differences within a host missed by 0.14 eV, which is 90% of their mean size, though those over 0.2 eV had the right sign in 93% of pairs. The only three in oxides (Ga₂O₃ and ZnO) were all about 0.4 eV too shallow (34 to 71% of their depth). HSE06's gaps of GaN and AlN are 8% too narrow, and the other hybrids' 5 to 16% too wide. Oxides' gaps may be further off.", "relaxation_energies": "Missed. 20 were too large by 0.17 eV on average (53% of the measured mean), as an offset and not a factor, and the other hybrids' were larger still. In GaN about 0.07 eV of that comes from how the measured ones are defined. Changes within a host were good to 28%, and those over 0.1 eV had the right sign in 96% of pairs. Ten phonon energies were 37% too low, largely as they leave out the ions beyond the cell.", "light": "Missed. All 16 energies were too low, by 0.45 eV on average (17%; DD-r²SCAN's missed by 12% and HISS's by 11%) and by up to 1.3 in ZnO, though changes over 0.2 eV within a host all had the right sign. Ten widths in GaN were within 11% on average, but their order was unreliable.", "cross_sections": "Missed badly. 30 of 44 got a value. The 16 that release under three times their relaxation energy were off by a median factor of 10, and by up to 10⁵. The other 14 were off by a median factor of about 6,000, and by up to 10¹⁰ or more, nearly all too low, as were all 7 at attractive centres.", "barriers": "Missed. The cross-sections' own had a value for only 11, which missed by 0.02 eV on average, or as much as their size. Of the 16 classical barriers on the curves, 8 were under 0.1 eV, and the rest were 0.12 to 2.3 eV. So a high barrier or a small cross-section here doesn't show that the real capture is slow."}, "known_error": "A random sample, of 69 levels of 25 defects, was repeated in HSE06 in a cell about twice as large, at one k-point. In gaps over 2 eV the levels moved by 0.3% of the gap on average, the relaxation energies by 1.5% of their mean and the barriers by 5% of theirs. In narrower gaps those were 1.3%, 7% and 27%, the last mostly in a few cases. Cross-sections typically moved under twofold, but at worst by over 10⁵ (in Ge). By the later, fuller set of those repeats, about one in nine distances between the minima, and one in seven Huang–Rhys factors, moved by 10% or more. Searching 26 crossings in all coordinates changed their barriers by about 20% of their mean, and lowered 5 by over 0.1 eV. In a small cell, VASP's HSE06 repeated 172 sums of the two relaxation energies to 0.3% of their mean in the wider gaps, and to 0.5% in the narrower. In one more it ended in another electronic state, and was 55% higher. A barrier that rests on an extended curve is rough. Searching 61 defects again, with three times the random moves, found a lower state at 7 of their 183 stable charges (4%).", "definitions": "Q is the mass-weighted distance along the straight line from the higher charge's minimum (x = 0) to the lower's (x = 1). A charge's relaxation energy is its energy at the other's structure above its own minimum. Its phonon energy is from the cell's curvature along Q about that minimum, and its Huang–Rhys factor counts the phonons in its relaxation. A barrier on the curves is the least classical energy at which the two states meet, with the carrier at its band's edge. Tunnelling or a crossing off the line can make a real activation energy far lower, and a repulsive centre's field adds to it. Marcus's is (released − λ)²/4λ, for the mean relaxation energy λ, where the two are within twofold. A capture is inverted if it releases more than the final charge's relaxation energy. Light's energies are vertical ones, between the level and that band's edge. They're given where they lie in the gap and both charges keep the carrier on the defect, and don't show that it glows. A width is at half height, for a Gaussian. It takes one vibration along the line for all those in the cell, and so is narrower than they would give wherever soft and stiff ones both take part. A cross-section is for direct capture by many phonons alone, into one final structure, and is the coefficient over √(3kT/m), with the density-of-states mass. It leaves out capture through excited or hydrogen-like states, other vibrations, Auger capture and light, so a real one can be far larger. The carrier is taken to be in its band, though many oxides trap holes by themselves. A host's atom between the sites, with an empty site beside it, has sometimes just swung aside by about 1 Å, with its bonds whole. A small v is a vacancy.", "notes_with_values_in_HSE06_unless_they_name_another_method": ["Some of these results are doubtful; see the notes after them."], "band_gap_eV": {"HSE06": 3.21, "DD-r²SCAN": 3.69, "HISS": 4.06, "r²SCAN": 2.36}, "level_above_valence_band_eV": {"HSE06": 1.9, "DD-r²SCAN": 2.07, "HISS": 2.34, "r²SCAN": 1.26}, "distance_between_the_minima_u½Å": {"HSE06": 4.04, "DD-r²SCAN": 4.25, "HISS": 4.28, "r²SCAN": 4.05}, "longest_move_of_an_atom_Å": {"HSE06": 0.61, "DD-r²SCAN": 0.63, "HISS": 0.64, "r²SCAN": 0.6}, "part_of_each_relaxation_energy_from_ions_beyond_the_cell_eV": 0.14, "states": [{"charge": 3, "net_spin_μB": 0, "structure_in_HSE06": "One F lies on a 4-fold site of N, with 4 Ga at 2.00 to 2.47 Å and 1 H at 2.53 Å. One H lies between the sites, with 1 N at 1.01 Å. Those two atoms are 2.53 Å apart. Of the host's other atoms, these have drawn together: N–Ga from 3.23 to 2.10 Å, Ga–Ga from 3.18 to 2.64 Å and Ga–Ga from 3.18 to 2.64 Å. Of the host's other atoms, these have drawn apart: Ga–N from 1.95 to 3.08 Å.", "relaxation_energy_eV": {"HSE06": 1.37, "DD-r²SCAN": 1.43, "HISS": 1.53, "r²SCAN": 1.27}, "phonon_energy_meV": {"HSE06": 30, "DD-r²SCAN": 30, "HISS": 31, "r²SCAN": 29}, "Huang_Rhys_factor": {"HSE06": 43.0, "DD-r²SCAN": 45.0, "HISS": 47.0, "r²SCAN": 41.0}}, {"charge": 2, "net_spin_μB": 1, "structure_in_HSE06": "One F lies 0.57 Å from a 4-fold site of N, with 4 Ga at 2.04 to 2.54 Å. One H lies between the sites, with 1 N at 1.02 Å. Those two atoms are 2.96 Å apart. Of the host's other atoms, these have drawn apart: Ga–N from 1.95 to 2.88 Å.", "relaxation_is_a_rough_one_from_an_extended_curve_in": "HSE06, DD-r²SCAN, HISS and r²SCAN", "relaxation_energy_eV": {"HSE06": 1.23, "DD-r²SCAN": 1.42, "HISS": 1.4, "r²SCAN": 1.12}, "phonon_energy_meV": {"HSE06": 27, "DD-r²SCAN": 27, "HISS": 28, "r²SCAN": 26}, "Huang_Rhys_factor": {"HSE06": 42.0, "DD-r²SCAN": 48.0, "HISS": 46.0, "r²SCAN": 39.0}}], "electron_capture": {"reaction": "F_N–H_i(+3) + e⁻ → F_N–H_i(+2)", "centre": "attractive", "energy_released_eV": {"HSE06": 1.31, "DD-r²SCAN": 1.62, "HISS": 1.72, "r²SCAN": 1.1}, "barrier_rests_on_an_extended_curve_in": "HSE06, DD-r²SCAN, HISS and r²SCAN", "barrier_on_the_curves_eV": {"HSE06": 0.0, "DD-r²SCAN": 0.01, "HISS": 0.04, "r²SCAN": 0.0}, "Marcus's_barrier_eV": {"HSE06": 0.0, "DD-r²SCAN": 0.01, "HISS": 0.01, "r²SCAN": 0.0}, "absorbed_light_that_frees_the_carrier_eV": {"HSE06": 2.68, "DD-r²SCAN": 3.05, "HISS": 3.25}, "doubts_on_the_cross_section": "A value over 2.1e-13 cm² passes what s-wave scattering allows at 300 K, so it only shows that the capture is very fast.", "direct_multiphonon_cross_section_at_300_K_cm²": {"HSE06": 7.9e-12, "DD-r²SCAN": 6.5e-12, "HISS": 3.4e-12, "r²SCAN": 8.7e-12}, "its_range_among_the_hybrids_in_decades": 0.4, "in_HSE06": {"coupling_eV_per_u½Å": 0.14, "coupling_taken_at": "F_N–H_i(+2)", "Sommerfeld_factor_at_300_K": 22.0, "coefficient_at_300_K_cm³_per_s": 0.00021, "cross_section_cm²": {"150 K": 1.8e-11, "450 K": 4.7e-12}, "its_activation_energy_near_300_K_eV": -0.03}}, "hole_capture": {"reaction": "F_N–H_i(+2) + h⁺ → F_N–H_i(+3)", "centre": "repulsive", "energy_released_eV": {"HSE06": 1.9, "DD-r²SCAN": 2.07, "HISS": 2.34, "r²SCAN": 1.26}, "barrier_on_the_curves_eV": {"HSE06": 0.08, "r²SCAN": 0.0}, "Marcus's_barrier_eV": {"HSE06": 0.07, "DD-r²SCAN": 0.07, "HISS": 0.13, "r²SCAN": 0.0}, "emitted_light_eV": {"HSE06": 0.53, "DD-r²SCAN": 0.64, "HISS": 0.81}, "its_width_at_0_K_eV": {"DD-r²SCAN": 0.43, "HISS": 0.45}, "doubts_on_the_cross_section": "A point charge overstates the repulsion of so heavy or weakly screened a carrier.", "direct_multiphonon_cross_section_at_300_K_cm²": {"HSE06": 2.8e-21, "DD-r²SCAN": 1.1e-21, "HISS": 2.6e-22}, "its_range_among_the_hybrids_in_decades": 1.0, "in_HSE06": {"coupling_eV_per_u½Å": 0.017, "coupling_taken_at": "F_N–H_i(+2)", "Sommerfeld_factor_at_300_K": 7.2e-05, "coefficient_at_300_K_cm³_per_s": 2.8e-14, "cross_section_cm²": {"150 K": 5.7e-23, "450 K": 2e-20}, "its_activation_energy_near_300_K_eV": 0.13}}, "agreement_between_methods": {"the_level_lies": {"in the gap's upper half": "HSE06, DD-r²SCAN, HISS and r²SCAN"}, "the_lower_barrier_on_the_curves_is": {"the electron's": "HSE06, DD-r²SCAN and HISS", "neither, within 0.05 eV or both too high": "r²SCAN"}, "the_electron's_capture_is": {"inverted": "HSE06, DD-r²SCAN and HISS", "not inverted": "r²SCAN"}, "the_hole's_capture_is": {"inverted": "HSE06, DD-r²SCAN and HISS", "not inverted": "r²SCAN"}, "range_of_λ_among_the_hybrids_as_percent_of_its_mean": 12}, "atoms_in_HSE06": {"orbital_that_takes_the_carrier": "By Löwdin's projections at x = 0.5 and one k-point, which can make like atoms differ, it has 36% on Ga1 (mostly p), 8% on N3 (mostly p), 8% on N2 (mostly p) and 5% on F1 (mostly s), and 6% on the half of the atoms that is furthest from the defect.", "bonds_and_near_distances_that_change_most_Å_from_+3_to_+2": ["Ga1–F1 2.004 → 2.537", "N4–Ga1 2.104 → 2.485", "Ga7–F1 2.468 → 2.181", "Ga2–F1 2.229 → 2.041", "Ga3–F1 2.230 → 2.041", "N4–Ga8 2.251 → 2.072"], "columns": "atom | place at x = 0, in Å from the defect's middle | move to x = 1, in Å | moments at x = 0 and 1, in μB | Bader charges likewise", "nearest_atoms": ["F1 | -0.80 0.45 -0.87 | -0.50 0.29 -0.19 | 0.00 0.08 | -0.83 -0.86", "H1 | 0.80 -0.45 0.87 | -0.20 0.10 0.06 | 0.00 0.04 | 0.28 0.25", "N1 | 0.76 -0.45 1.88 | -0.02 0.01 0.06 | 0.00 0.06 | -1.45 -1.47", "Ga1 | 0.91 -0.54 -1.20 | -0.02 0.01 0.25 | 0.00 0.36 | 1.69 1.18", "Ga2 | -0.83 2.57 -0.18 | -0.03 -0.03 -0.03 | 0.00 0.02 | 1.70 1.72", "Ga3 | -2.65 -0.59 -0.18 | 0.01 0.04 -0.03 | 0.00 0.02 | 1.70 1.72", "Ga4 | 2.40 0.49 2.38 | 0.00 0.00 -0.01 | 0.00 0.00 | 1.71 1.70", "Ga5 | 0.76 -2.34 2.37 | 0.00 0.00 0.00 | 0.00 0.00 | 1.71 1.71", "Ga6 | -0.87 0.49 2.37 | -0.02 0.01 0.03 | 0.00 0.01 | 1.72 1.71", "Ga7 | -0.88 0.49 -3.34 | 0.01 -0.01 0.15 | 0.00 0.02 | 1.67 1.69", "N2 | 2.40 0.52 -0.98 | 0.07 -0.03 -0.02 | 0.00 0.10 | -1.66 -1.66", "N3 | 0.74 -2.36 -0.99 | 0.06 -0.04 -0.02 | 0.00 0.10 | -1.66 -1.66", "N4 | 0.78 -0.46 -3.29 | 0.01 0.00 -0.13 | 0.00 0.03 | -1.72 -1.70", "Ga8 | 0.80 -0.47 -5.54 | -0.01 0.01 0.05 | 0.00 0.01 | 1.67 1.68"]}, "curves_in_HSE06": {"columns": "x | Q in u½Å | the cell's energy in eV above its own minimum, of F_N–H_i(+3) | of F_N–H_i(+2). Brackets mark a point that the curve leaves out, as one charge's electrons are changing their state there or before it, and a dash one that wasn't obtained.", "points": ["-0.99 | -4.00 | 2.627 | (3.613)", "-0.77 | -3.09 | 1.433 | (2.432)", "-0.54 | -2.17 | 0.639 | (1.640)", "-0.30 | -1.21 | 0.178 | (1.161)", "0.00 | 0.00 | 0.000 | (0.865)", "0.17 | 0.67 | 0.045 | (0.721)", "0.33 | 1.35 | 0.168 | 0.529", "0.50 | 2.02 | 0.356 | 0.323", "0.67 | 2.69 | 0.599 | 0.151", "0.83 | 3.36 | 0.891 | 0.039", "1.00 | 4.04 | 1.227 | 0.000", "1.32 | 5.32 | 1.987 | 0.146", "1.64 | 6.64 | 2.919 | 0.604", "1.98 | 7.98 | 4.062 | 1.409", "2.32 | 9.34 | (5.470) | 2.615"]}, "host_crystal": {"primitive_cell_Å": ["3.1839 0.0000 0.0000", "-1.5920 2.7574 0.0000", "0.0000 0.0000 5.1846"], "supercell_matrix": [[3, -1, 1], [-2, -3, 2], [1, -2, -2]], "nearest_image_Å": 12.6, "means_over_directions_in_r²SCAN": {"optical_permittivity": 5.43, "static_permittivity": 9.95, "mean_longitudinal_optical_phonon_meV": 91}, "masses_of_one_band_and_valley_in_HSE06": {"electron": {"density_of_states": 0.2, "harmonic_mean": 0.2}, "hole": {"density_of_states": 1.4, "harmonic_mean": 0.51}}}, "notes_on_the_results": {"notes_with_values_in_HSE06_unless_they_name_another_method": ["This F_N–H_i(+3) lies 0.29 eV above the lowest that was found at that charge, and so is metastable. The level between the two charges' lowest states is at 2.19 eV from the valence band's edge.", "F_N–H_i(+2) is never the lowest charge (a negative U), by at least 1.00 eV: +3 and +1 are equal at 1.20 eV from the valence band's edge.", "In the search for starts this pair at +3 and +2 lay above its separated parts at every Fermi level, so there it isn't bound, and would last only while they can't move.", "In HSE06, DD-r²SCAN, HISS and r²SCAN an atom moves by over 0.6 Å, so one straight vibration describes the change only roughly."]}, "run_times": ["HSE06 relaxation and search for lower electronic states in our DFT code, 4 runs (157 atoms): 22 to 44 s each on one H100.", "HSE06 in our DFT code: both charges' relaxations, the points of both curves, and the searches for lower electronic states (157 atoms): 218 s on one H100.", "HSE06 relaxation of the perfect supercell, and band edges in the primitive cell, in our DFT code (156 atoms): 16 s on one H200.", "HSE06 electron–phonon couplings with the band edges in our DFT code (157 atoms): 137 s on one H100.", "DD-r²SCAN in our DFT code: both charges' relaxations, the points of both curves, and the searches for lower electronic states (157 atoms): 315 s on one H100.", "DD-r²SCAN relaxation of the perfect supercell, and band edges in the primitive cell, in our DFT code (156 atoms): 23 s on one H200.", "HISS in our DFT code: both charges' relaxations, the points of both curves, and the searches for lower electronic states (157 atoms): 345 s on one H100.", "HISS relaxation of the perfect supercell, and band edges in the primitive cell, in our DFT code (156 atoms): 27 s on one H200.", "r²SCAN in our DFT code: both charges' relaxations, the points of both curves, and the searches for lower electronic states (157 atoms): 1,309 s on 32 vCPUs (AMD EPYC 9755).", "r²SCAN relaxation of the perfect supercell, and band edges in the primitive cell, in our DFT code (156 atoms): 24 s on 32 vCPUs (AMD EPYC)."]}